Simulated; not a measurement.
{"formula": "KPdPSe4", "space_group": "I4/mcm", "property": "band gap", "method": {"name": "HSE06, without phonons or spin–orbit coupling, but for the values that name the coupling", "program": "dft", "known_error": "In our tests on nine compounds of Pd, Pt or Ir without moments, none an oxide, fluoride or chloride, HSE06 missed the measured gap by 0.3 eV on average, either way."}, "notes": ["Coordinates of k are in the reciprocal axes of the conventional cell."], "values": {"band_gap_eV": 2.01, "gap_type": "indirect", "valence_top_at": "zone-boundary point k = (0, 0, 1)", "conduction_bottom_at": "zone-boundary point k = (0.5, 0.5, 0)", "least_direct_gap_eV": 2.33, "least_direct_gap_at": "zone-boundary point k = (0.5, 0.5, 0)", "band_gap_with_spin_orbit_eV": 2.01}, "structure": {"cell": {"a": 7.98, "c": 13.024}, "sites": [["K", "4a", 0, 0, 0.25], ["Pd", "4d", 0, 0.5, 0], ["P", "4b", 0, 0.5, 0.25], ["Se", "16l", 0.1477, 0.6477, 0.1376]], "relaxed_in": "r²SCAN+rVV10", "starting_structure": "a calculated one from the Open Quantum Materials Database"}, "ground_state": {"method": "r²SCAN+rVV10", "program": "dft", "energy_above_hull_meV_per_atom": 14, "band_gap_eV": 1.23, "magnetic_order": "none"}, "notes_on_the_results": {"notes": ["Spin–orbit coupling doesn't change the gap in r²SCAN on this structure, and so is taken not to change HSE06's."]}, "run_times": {"this_property": ["HSE06 single point with band energies (14 atoms, 32 k-points, bands at 3 k-points): 27 s on 16 vCPUs (Intel Xeon).", "r²SCAN single point, 2 runs (14 atoms): 9 s (3×3×3 k-mesh) and 16 s (5×5×5 k-mesh) on 4 vCPUs (Intel Xeon).", "r²SCAN single point with band energies, 2 runs (14 atoms, 3×3×3 k-mesh): 7 s (bands at 7 k-points) and 26 s (bands at 23 k-points) on 4 vCPUs.", "r²SCAN+SOC single point with band energies (14 atoms, 3×3×3 k-mesh, with a search for the band edges over many further k-points): 12 s on 16 vCPUs (Intel Xeon).", "Together these used 14 vCPU-minutes.", "Of these, the runs added for a study of the band edges with spin–orbit coupling (methods run: r²SCAN, r²SCAN+SOC) used 7.1 vCPU-minutes.", "A calculation may also rest on runs that weren't added for it."]}}